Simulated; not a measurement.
{"formula": "ZrNiAl4", "space_group": "Cmcm", "property": "Bader charges", "method": {"name": "r²SCAN, with Bader's analysis of the density", "program": "our DFT code", "known_error": "In our tests on over 100 crystals, our DFT code's and VASP's mean charges of an element differed by 0.01 e in the median, and by about 0.3 e at most, in perchlorates, where our DFT code's match a calculation with all the electrons."}, "notes": ["Sites are numbered by element in the order of the structure's list, and are given only where an element's atoms differ by 0.05 e or more.", "A Bader charge is not an oxidation state: in a salt it's usually smaller, and in an alloy it also counts how the atoms share the space.", "Our own script averages the atoms' charges, and gives any maximum of the density on a bond between two like atoms of a non-metal or metalloid to those atoms.", "Electrons between the atoms, as in an electride, count as an atom's unless the density has a maximum there."], "values": {"mean_charges_e": {"Zr": 1.26, "Ni": -3.86, "Al": 0.65}, "charges_of_unlike_sites_e": {"Al1": -0.31, "Al2": 0.33, "Al3": 1.29}, "mean_basin_volumes_Å3": {"Zr": 16.2, "Ni": 27.0, "Al": 12.9}}, "structure": {"cell": {"a": 3.95, "b": 14.875, "c": 6.457}, "sites": [["Zr", "4c", 0, 0.3835, 0.25], ["Ni", "4c", 0, 0.728, 0.25], ["Al", "4a", 0, 0, 0], ["Al", "4c", 0, 0.5744, 0.25], ["Al", "8f", 0, 0.1863, 0.0506]], "relaxed_in": "r²SCAN", "starting_structure": "a calculated one from the Alexandria database"}, "ground_state": {"method": "r²SCAN", "program": "our DFT code", "energy_above_hull_meV_per_atom": 76, "magnetic_order": "none"}, "run_times": {"this_property": ["Our DFT code, r²SCAN single point with Bader charges (12 atoms, 480 k-points): 12 s on 16 vCPUs (AMD EPYC)."]}}